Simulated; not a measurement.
{"formula": "RbYO2", "space_group": "R-3m", "property": "point defect", "of": {"defect": "Rb on Y's site"}, "method": {"name": "HSE06 supercell at one k-point, with the atoms held where r²SCAN left them after a search in PBEsol, and corrected for its size", "program": "VASP 6.6.1, with our DFT code for the band gap and the permittivities, and pydefect 0.10.1 for the correction", "known_error": "This sort of defect wasn't checked systematically, but donors' levels deeper than 0.1 eV were 0.3 eV from measured ones on average, and anion vacancies' 0.5 eV; it binds localised holes less deeply than our study in r²SCAN, by up to 2 eV in the widest gaps."}, "notes": ["Charges from +2 to −2 were calculated, in a supercell of 48 atoms whose images lie 9.7 Å apart. There, at one mean-value k-point, away from Γ, VASP relaxed 17 defect structures with PBEsol, and then, with r²SCAN, the best at each charge that the defect held. A relaxation stops, often at its first step in the second functional, once it is predicted to gain under 4 meV more in the first or 8 meV in the second, and that gain is counted. One that runs out of steps may have up to 50 meV left. The size correction (after Kumagai and Oba) uses a static permittivity of 9.9 to 16.1 by axis.", "Only the nearest neighbours are listed, so longer bonds may be left out.", "The remaining notes are on the crystal's structure and ground state.", "The gap in r²SCAN is typically 20 to 30% too narrow, by our tests."], "caution": "Some of these results are doubtful; see the notes after them.", "structure": {"cell": {"a": 3.482, "c": 19.517}, "sites": [["Rb", "3a", 0, 0, 0], ["Y", "3b", 0, 0, 0.5], ["O", "6c", 0, 0, 0.2253]], "relaxed_in": "r²SCAN", "starting_structure": "a calculated one from the Materials Project"}, "values": {"host_band_gap_eV": 5.16, "stable_charges": [0, -1, -2], "further_charges_may_be_stable": true, "transition_levels": [{"charges": "0/-1", "above_valence_band_eV": null, "below_conduction_band_eV": null}, {"charges": "-1/-2", "above_valence_band_eV": 1.23, "below_conduction_band_eV": 3.93}]}, "ground_state": {"method": "r²SCAN", "program": "our DFT code", "energy_above_hull_meV_per_atom": 0, "magnetic_order": "none"}, "notes_on_the_results": {"notes": ["VASP then ran HSE06 on three of the defect's structures and on the perfect cell, with the atoms held. Those are the states that were stable in r²SCAN or might become so, and the hybrid hasn't tested any other charge. The valence-band top is the perfect cell's highest level, moved by r²SCAN's step from its k-point to the true top, and the gap of 5.2 eV is HSE06's by our DFT code.", "As the Fermi level rises through the gap, the defect's charge goes from 0 to −1, then −2. (0/−1) isn't settled: at a charge of 0, a further hole may well be held like the one before it, but this method can't show by how much. (−1/−2) lies 1.23 eV above the valence-band top and 3.93 eV below the conduction-band bottom. It isn't known whether the defect can turn positive.", "Counting from the valence-band top, the study from r²SCAN's energies, in the same gap, has (0/−1) not settled; (−1/−2) at 1.71 eV. That study's energy at a charge of −1 isn't plain r²SCAN's, whose self-interaction tends to spread a carrier. The trapped hole's energy is taken from its orbital, as calculated in the same structure without that carrier.", "At a charge of −2, it has 6 O at 2.68 Å, where Y had 6 O at 2.31 Å. At a charge of −1, with one unpaired electron and 77% of the atoms' spin on one O, it has 6 O at 2.59 to 2.69 Å, where Y had 6 O at 2.31 Å.", "With self-interaction taken out, the study in r²SCAN traps a hole 1.71 eV from the valence-band top, at a charge of −1. Methods can differ by half an eV or more on such a carrier, even on one structure.", "HSE06 often makes so wide a gap too narrow, by a few tenths of an eV or, in the widest, by over 2 eV, so levels may lie further from one edge or both than is given, and one just inside the true gap may be missed.", "Another form of this crystal is 2 meV per atom lower, so this one may be unstable to a distortion that this supercell can't hold."]}, "run_times": {"this_property": ["Our DFT code, r²SCAN single point (4 atoms, 196 k-points): 5 s on 4 vCPUs (AMD EPYC).", "Our DFT code, HSE06 single point with band energies (4 atoms, 81 k-points, bands at 2 k-points): 13 s on 16 vCPUs (AMD EPYC).", "Our DFT code, r²SCAN single point with band energies (4 atoms, 432 k-points, bands at 4 k-points): 6 s on 4 vCPUs (AMD EPYC).", "Our DFT code, r²SCAN DFPT Γ-point phonons, permittivity and Born charges with their ground state (4 atoms, 196 k-points, further k-points of its own for the field's response): 11 s on 4 vCPUs (AMD EPYC 9R45).", "pydefect, finite-size charge corrections, 24 runs: 2 to 3 s each on 4 vCPUs, summing to 51 s.", "Its runs, timed or not, include those on the perfect crystal, and the semilocal search for the defect's structures."]}}